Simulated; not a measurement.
{"formula": "SrCo6S8", "space_group": "R-3", "property": "magnetic ground state among collinear orders", "method": {"name": "r²SCAN", "program": "dft", "known_error": "On metals of V to Ni other than oxides and halides in our tests, it told rightly whether a magnet has a net moment or is an antiferromagnet in 82 of 96, made strong magnets' net moments 14% too large on average, and gave moments to 13 of 22 that have no magnetic order. Its competing phases and elements may have used any of our builds. Put on one zero, their energies agreed within 0.13 meV per atom in nine of ten, but about one magnetic run in fifty ended in another state."}, "notes": ["The moments are spins alone, and a site's is that within a sphere whose radius is about 0.4 of its atom's shortest bond.", "Plain r²SCAN's moments in the antiferromagnetic metals that we tested were about right where the measured ones are large, but 1 to 2 μB too high where those are about 2 μB or less. Plain r²SCAN also gives moments, small or large, to many metals that have no magnetic order.", "Without a U, r²SCAN can turn an insulating sulfide or selenide with moments into a metal, as r²SCAN did GaV₄S₈ in our tests, though most such metals had no gap in HSE06 either."], "caution": "Some of these results are doubtful; see the notes after them.", "values": {"magnetic_order": "antiferromagnetic", "kind_of_order_is_decided_in_this_method": true, "net_moment_μB_per_formula_unit": 0.0, "site_moments_μB": {"Co": [0.86, -0.86, 0.75, -0.75, 0.6, -0.6]}, "list_of_orders": [{"order": "the ground state's order (spins opposed in 73% of the Co–Co pairs at 2.87 Å and 1/3 at 4.22 Å)", "energy_meV_per_magnetic_atom": -8.3}, {"order": "spins opposed in 2/3 of the Co–Co pairs at 2.87 Å and 2/3 at 4.22 Å (0.2 to 0.6 μB on Co)", "energy_meV_per_magnetic_atom": -4.7}, {"order": "parallel spins (0.4 μB on Co)", "energy_meV_per_magnetic_atom": -2.4}, {"order": "spins opposed in half of the Co–Co pairs at 2.87 Å and half at 4.22 Å (0.2 to 0.7 μB on only 5/6 of the Co)", "energy_meV_per_magnetic_atom": -2.4}]}, "structure": {"cell": {"a": 8.8, "c": 10.882}, "sites": [["Sr", "3a", 0, 0, 0], ["Co", "18f", 0.0159, 0.199, 0.3881], ["S", "6c", 0, 0, 0.2621], ["S", "18f", 0.029, 0.3935, 0.2472]], "relaxed_in": "r²SCAN", "starting_structure": "a calculated one from the Alexandria database"}, "ground_state": {"method": "r²SCAN", "program": "dft", "energy_above_hull_meV_per_atom": 141}, "notes_on_the_results": {"notes": ["By their coarse meshes of k-points, the list's energies can be several meV off.", "Spins are opposed in all of the Co–Co pairs at 2.79 Å and in 2/3 at 2.92 Å.", "This is the lowest state found from 20 collinear starts. The list's distances and energies, per Co, are from rougher runs with fewer k-points, on the structure to which parallel spins first relaxed. With the two compared states relaxed and with the full k-points, this state lies 9.1 meV per Co below parallel spins. The list leaves out further states, from +2.3 up.", "Parallel spins gain 9.1 meV per Co by a distortion that changes the crystal's symmetry, to which an opposed start led. No other order was obtained there.", "In its magnetic order, a distortion shifts atoms by up to 0.01 Å, which is averaged out in the structure that is given."]}}